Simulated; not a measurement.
{"formula": "Mn2AlSi", "space_group": "Pmmm", "property": "Bader charges", "method": {"name": "r²SCAN, with Bader's analysis of the density", "program": "our DFT code", "known_error": "In our tests on over 100 crystals, our DFT code's and VASP's mean charges of an element differed by 0.01 e in the median, and by about 0.3 e at most, in perchlorates, where our DFT code's match a calculation with all the electrons."}, "notes": ["A Bader charge is not an oxidation state: in a salt it's usually smaller, and in an alloy it also counts how the atoms share the space.", "Our own script averages the atoms' charges, and gives any maximum of the density on a bond between two like atoms of a non-metal or metalloid to those atoms.", "Electrons between the atoms, as in an electride, count as an atom's unless the density has a maximum there.", "The remaining notes are on the crystal's structure and ground state.", "r²SCAN can give a metal moments that are too large, or that the real one lacks, and can choose the wrong order."], "caution": "The crystal's structure or ground state is in some doubt; see the notes after the results.", "values": {"mean_charges_e": {"Mn": -0.06, "Al": 1.03, "Si": -0.92}, "mean_basin_volumes_Å3": {"Mn": 12.9, "Al": 9.3, "Si": 16.7}}, "structure": {"cell": {"a": 2.687, "b": 3.623, "c": 5.332}, "sites": [["Mn", "2q", 0, 0, 0.2562], ["Al", "1f", 0.5, 0.5, 0], ["Si", "1h", 0.5, 0.5, 0.5]], "relaxed_in": "r²SCAN", "starting_structure": "a calculated one from the Alexandria database"}, "ground_state": {"method": "r²SCAN", "program": "our DFT code", "energy_above_hull_meV_per_atom": 51, "magnetic_order": "antiferromagnetic"}, "notes_on_the_results": {"notes": ["The remaining notes are on the crystal's structure and ground state.", "The crystal's relaxation began in space group P4/mmm with 4 atoms in the primitive cell, and didn't keep that symmetry.", "Another structure of this formula, one built by analogy with a form of Fe₂AlSi, in space group P4/nmm, lies 17 meV per atom below the crystal.", "Against the structure on which the magnetic orders were first compared, the lowest one's relaxation strains the crystal by up to 17.1%."]}, "run_times": {"this_property": ["Our DFT code, r²SCAN single point with Bader charges (8 atoms, 2,304 k-points, spin-polarised): 32 s on 16 vCPUs (AMD EPYC)."]}}